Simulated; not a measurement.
{"formula": "Sr2ZnBi2", "space_group": "Pbcm", "property": "refractive index and optical absorption", "method": {"name": "r²SCAN+rVV10 by independent particles, moved to HSE06's gap, without excitons, local fields, phonons or spin–orbit coupling", "program": "dft", "known_error": "In our test on PbTe, whose gap spin–orbit coupling nearly closes, this method falsely made it a solar cell of 28% efficiency."}, "notes": ["If p, d or f levels of Bi form a band edge, spin–orbit coupling mixes them, which can shrink the spread between polarisations.", "The onsets share the error of HSE06's gap. In our tests on 56 compounds of Tl, Pb or Bi, HSE06 without spin–orbit coupling missed the measured gap by 0.5 eV on average, and was usually too wide.", "The remaining notes are on the crystal's structure and ground state.", "The ground state's two gaps alone don't show whether spin–orbit coupling has inverted the bands.", "Without spin–orbit coupling, the gap in r²SCAN+rVV10 of a compound of Pb, Bi or Po can be far wider than the real one, as it is in PbTe and Bi₂Te₃.", "With spin–orbit coupling a gap in r²SCAN+rVV10 is usually too narrow, unless the bands are inverted, so it needn't be nearer the real one than the gap without."], "caution": "Some of these results are doubtful; see the notes after them.", "values": {"refractive_index_at_long_wavelengths": 3.58, "electronic_permittivity": 12.8, "refractive_index_at_589_nm": 4.94, "refractive_index_at_589_nm_by_polarisation": {"along a": 4.88, "along b": 4.86, "along c": 5.11}, "birefringence_at_long_wavelengths": 0.573, "birefringence_at_589_nm": 0.25, "abbe_number": null, "onset_of_direct_absorption_at_1_per_μm_eV": 0.89, "onset_above_band_gap_eV": 0.25, "onset_of_direct_absorption_at_10_per_μm_eV": 1.59, "direct_absorption_at_589_nm_per_μm": 39, "efficiency_of_an_ideal_solar_cell_0.5_μm_thick_by_direct_absorption_percent": 17.7}, "structure": {"cell": {"a": 9.45, "b": 8.188, "c": 8.634}, "sites": [["Sr", "4c", 0.1065, 0.25, 0], ["Sr", "4c", 0.6372, 0.25, 0], ["Zn", "4d", 0.3812, 0.0804, 0.25], ["Bi", "4d", 0.1304, 0.9282, 0.25], ["Bi", "4d", 0.3673, 0.4132, 0.25]], "relaxed_in": "r²SCAN+rVV10", "starting_structure": "a calculated one from the Alexandria database"}, "ground_state": {"method": "r²SCAN+rVV10", "program": "dft", "energy_above_hull_meV_per_atom": 0, "magnetic_order": "none"}, "notes_on_the_results": {"notes": ["Spin–orbit coupling takes much of HSE06's gap, so this spectrum, which lacks it, may be far from the real one.", "Every transition is moved up by 0.10 eV, which makes the least direct gap 0.65 eV, as in HSE06. That is also its band gap, to within 0.02 eV.", "The transition across r²SCAN+rVV10's least direct gap, at Γ, is allowed: its Kane energy 2|p|²/m is 3.28 eV, as a mean over polarisations (0.00 along a, 9.8 along b and 0.00 along c). That is summed over the 2 transitions within about 0.03 eV of the lowest.", "Some polarisation reaches 1 per μm at 0.70 eV, and at 1.37 eV all of them do, a spread of 0.67 eV. By axis, it is first reached at 0.90 eV along a, 0.70 eV along b and 1.37 eV along c.", "Up to 8 eV, the mean ε₂, smoothed by 0.1 eV, has a peak of 21 at 2.4 eV.", "Light of 589 nm lies above the direct gap, so the index there is the real part of a complex one, which we haven't tested and which can change fast with the wavelength. The mean index doesn't rise from 656 nm to 486, where it is 4.63 and 3.42, so it has no Abbe number.", "Sunlight (AM1.5G) offers 61.1 mA/cm² above the band gap of 0.64 eV, of which a film 500 nm thick on a mirror, with no reflection at its front, absorbs 53.0. With only the radiative loss of a perfect absorber with that gap, a film's efficiency would be 17.7%.", "Spin–orbit coupling, which is left out, narrows the least direct gap by 0.47 eV, and may move the onsets by as much. A solar cell's efficiency could be far from this one.", "Spin–orbit coupling may invert these bands, which would make this spectrum's edge false."]}, "run_times": {"this_property": ["HSE06 single point with band energies (20 atoms, 24 k-points, bands at 4 k-points): 33 s on 32 vCPUs (AMD EPYC).", "r²SCAN+rVV10 single point with independent-particle optics (20 atoms, 54 k-points, 279 bands, k·p interpolation between the k-points): 85 s on 16 vCPUs (AMD EPYC).", "r²SCAN+rVV10 single point with independent-particle optics (20 atoms, 54 k-points, 1 k-point for the optics, 73 empty bands): 34 s on 16 vCPUs (AMD EPYC).", "Together these used 49 vCPU-minutes."]}}